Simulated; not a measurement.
{"series": "a molecule that takes the H off one passivated site (at H110, a dangling bond on Si, backed by two Si and one Ge) in a stack of SiO₂ on strained Si₀.₅Ge₀.₅(001), by the molecule", "what_changes": "the molecule", "about": "These values are gathered from the members' own records, and the series may have further members that aren't given here. A pair of members is compared in the methods that have both. The methods disagree on it if two put it in opposite orders, each by more than any stated margin, and it's otherwise too close to tell if one is within that margin. Signs are counted likewise. A percentage is null where the mean size is within the margin. Agreement between methods doesn't show that they're right.", "quantities": [{"quantity": "the barrier from the start, in eV", "methods_and_checks": [{"for": ["HF"], "about": "Plane-wave PAW DFT, with waves that fade out about a cutoff of 510 eV and end at 561, the one k-point (¼, ¼, ¼) and 0.01 eV of Gaussian smearing. A learned potential proposed each route, and r²SCAN and HSE06 each relaxed its ends and its elastic band, unless a member's note says otherwise. The other hybrids are single points on HSE06's path, and the other functionals on r²SCAN's. Each member has its own lowest route, so the partner atoms can differ, as well as what the series changes. A route has a start and an end. Each is this route's own local minimum, with the reactants or the products side by side, and their lowest form can lie well under it. A site alone was relaxed once from the clean stack's structure, with no search for lower forms. Against 10 measured activation energies of H₂'s reaction with dangling bonds and of the H's loss, with zero-point terms, HSE06 was 0.35 eV off on average (16% of their size). That missed our marks, but beat predicting no change between like cases. The others' mean misses were: HISS 0.36 eV (17%), r²SCAN 0.39 eV (18%). At the Si and Ge of a channel, its barriers counted from H₂ in the gas were on average 0.33 eV too low (21%), and its energies to free an H atom 0.48 eV too high (18%). Some of the measured barriers count from H₂ dissolved in the oxide, which could move that first error by 0.1 eV (6%) either way. Those are all in Si, SiGe, SiC or SiO₂, and no other material's, passivant's or step's energy was checked. On SiO₂ on strained Si₀.₅Ge₀.₅(001): The disorder of so small a cell leaves a built-in field of about 0.5 V/nm in the film, in HSE06, which shifts its levels with depth."}, {"for": ["H₂", "H₂O", "NH₃"], "about": "Plane-wave PAW DFT, with waves that fade out about a cutoff of 510 eV and end at 561, the one k-point (¼, ¼, ¼) and 0.01 eV of Gaussian smearing. A learned potential proposed each route, and r²SCAN and HSE06 each relaxed its ends and its elastic band, unless a member's note says otherwise. The other hybrids are single points on HSE06's path, and the other functionals on r²SCAN's. Each member has its own lowest route, so the partner atoms can differ, as well as what the series changes. A route has a start and an end. Each is this route's own local minimum, with the reactants or the products side by side, and their lowest form can lie well under it. Against 10 measured activation energies of H₂'s reaction with dangling bonds and of the H's loss, with zero-point terms, HSE06 was 0.35 eV off on average (16% of their size). That missed our marks, but beat predicting no change between like cases. The others' mean misses were: HISS 0.36 eV (17%), r²SCAN 0.39 eV (18%). At the Si and Ge of a channel, its barriers counted from H₂ in the gas were on average 0.33 eV too low (21%), and its energies to free an H atom 0.48 eV too high (18%). Some of the measured barriers count from H₂ dissolved in the oxide, which could move that first error by 0.1 eV (6%) either way. Those are all in Si, SiGe, SiC or SiO₂, and no other material's, passivant's or step's energy was checked. On SiO₂ on strained Si₀.₅Ge₀.₅(001): The disorder of so small a cell leaves a built-in field of about 0.5 V/nm in the film, in HSE06, which shifts its levels with depth."}], "members": [{"member": "HF", "note": "In r²SCAN another route's start, with the reactants placed otherwise, lies 0.06 eV under this one's, so the barrier from there is that much higher.", "HSE06": 1.49, "HISS": 1.64, "r²SCAN": 1.4, "r²SCAN+rVV10": 1.4, "RPBE": 1.27}, {"member": "H₂", "HSE06": 2.37, "HISS": 2.55, "r²SCAN": 2.34, "r²SCAN+rVV10": 2.33, "RPBE": 2.25}, {"member": "H₂O", "HSE06": 1.25, "HISS": 1.44, "r²SCAN": 1.21, "r²SCAN+rVV10": 1.2, "RPBE": 1.11}, {"member": "NH₃", "note": "In HSE06 and r²SCAN an atom over 5 Å away moves by over 0.4 Å between the ends, so the energies may include a change in the stack itself.", "HSE06": 0.89, "HISS": 1.03, "r²SCAN": 1.04, "r²SCAN+rVV10": 1.03, "RPBE": 0.98}], "agreement": {"margin": 0.05, "all methods": {"on_each_member's_sign": {"agree": 4, "disagree": 0}, "on_each_pair's_order": {"agree": 6, "disagree": 0}}, "HISS against HSE06": {"on_each_member's_sign": {"agree": 4, "disagree": 0}, "on_each_pair's_order": {"agree": 6, "disagree": 0}, "mean_difference": 0.165, "mean_absolute_difference_as_percent_of_the_mean_size": 11.0, "mean_absolute_difference_in_changes_between_members_as_percent_of_their_mean_size": 3.8}, "r²SCAN against HSE06": {"on_each_member's_sign": {"agree": 4, "disagree": 0}, "on_each_pair's_order": {"agree": 6, "disagree": 0}, "mean_difference": -0.0025, "mean_absolute_difference_as_percent_of_the_mean_size": 5.2, "mean_absolute_difference_in_changes_between_members_as_percent_of_their_mean_size": 15.6}, "r²SCAN+rVV10 against HSE06": {"on_each_member's_sign": {"agree": 4, "disagree": 0}, "on_each_pair's_order": {"agree": 6, "disagree": 0}, "mean_difference": -0.01, "mean_absolute_difference_as_percent_of_the_mean_size": 5.3, "mean_absolute_difference_in_changes_between_members_as_percent_of_their_mean_size": 15.0}, "RPBE against HSE06": {"on_each_member's_sign": {"agree": 4, "disagree": 0}, "on_each_pair's_order": {"agree": 6, "disagree": 0}, "mean_difference": -0.0975, "mean_absolute_difference_as_percent_of_the_mean_size": 9.5, "mean_absolute_difference_in_changes_between_members_as_percent_of_their_mean_size": 20.3}}}, {"quantity": "the reverse barrier, in eV", "methods_and_checks": [{"for": ["HF"], "about": "Plane-wave PAW DFT, with waves that fade out about a cutoff of 510 eV and end at 561, the one k-point (¼, ¼, ¼) and 0.01 eV of Gaussian smearing. A learned potential proposed each route, and r²SCAN and HSE06 each relaxed its ends and its elastic band, unless a member's note says otherwise. The other hybrids are single points on HSE06's path, and the other functionals on r²SCAN's. Each member has its own lowest route, so the partner atoms can differ, as well as what the series changes. A route has a start and an end. Each is this route's own local minimum, with the reactants or the products side by side, and their lowest form can lie well under it. A site alone was relaxed once from the clean stack's structure, with no search for lower forms. Against 10 measured activation energies of H₂'s reaction with dangling bonds and of the H's loss, with zero-point terms, HSE06 was 0.35 eV off on average (16% of their size). That missed our marks, but beat predicting no change between like cases. The others' mean misses were: HISS 0.36 eV (17%), r²SCAN 0.39 eV (18%). At the Si and Ge of a channel, its barriers counted from H₂ in the gas were on average 0.33 eV too low (21%), and its energies to free an H atom 0.48 eV too high (18%). Some of the measured barriers count from H₂ dissolved in the oxide, which could move that first error by 0.1 eV (6%) either way. Those are all in Si, SiGe, SiC or SiO₂, and no other material's, passivant's or step's energy was checked. On SiO₂ on strained Si₀.₅Ge₀.₅(001): The disorder of so small a cell leaves a built-in field of about 0.5 V/nm in the film, in HSE06, which shifts its levels with depth."}, {"for": ["H₂", "H₂O", "NH₃"], "about": "Plane-wave PAW DFT, with waves that fade out about a cutoff of 510 eV and end at 561, the one k-point (¼, ¼, ¼) and 0.01 eV of Gaussian smearing. A learned potential proposed each route, and r²SCAN and HSE06 each relaxed its ends and its elastic band, unless a member's note says otherwise. The other hybrids are single points on HSE06's path, and the other functionals on r²SCAN's. Each member has its own lowest route, so the partner atoms can differ, as well as what the series changes. A route has a start and an end. Each is this route's own local minimum, with the reactants or the products side by side, and their lowest form can lie well under it. Against 10 measured activation energies of H₂'s reaction with dangling bonds and of the H's loss, with zero-point terms, HSE06 was 0.35 eV off on average (16% of their size). That missed our marks, but beat predicting no change between like cases. The others' mean misses were: HISS 0.36 eV (17%), r²SCAN 0.39 eV (18%). At the Si and Ge of a channel, its barriers counted from H₂ in the gas were on average 0.33 eV too low (21%), and its energies to free an H atom 0.48 eV too high (18%). Some of the measured barriers count from H₂ dissolved in the oxide, which could move that first error by 0.1 eV (6%) either way. Those are all in Si, SiGe, SiC or SiO₂, and no other material's, passivant's or step's energy was checked. On SiO₂ on strained Si₀.₅Ge₀.₅(001): The disorder of so small a cell leaves a built-in field of about 0.5 V/nm in the film, in HSE06, which shifts its levels with depth."}], "members": [{"member": "HF", "note": "In r²SCAN another route's start, with the reactants placed otherwise, lies 0.06 eV under this one's, so the barrier from there is that much higher.", "HSE06": 1.74, "HISS": 1.92, "r²SCAN": 1.74, "r²SCAN+rVV10": 1.73, "RPBE": 1.56}, {"member": "H₂", "HSE06": 2.01, "HISS": 2.18, "r²SCAN": 1.96, "r²SCAN+rVV10": 1.96, "RPBE": 1.87}, {"member": "H₂O", "HSE06": 1.38, "HISS": 1.54, "r²SCAN": 1.38, "r²SCAN+rVV10": 1.38, "RPBE": 1.31}, {"member": "NH₃", "note": "In HSE06 and r²SCAN an atom over 5 Å away moves by over 0.4 Å between the ends, so the energies may include a change in the stack itself.", "HSE06": 0.9, "HISS": 1.05, "r²SCAN": 1.08, "r²SCAN+rVV10": 1.07, "RPBE": 1.01}], "agreement": {"margin": 0.05, "all methods": {"on_each_member's_sign": {"agree": 4, "disagree": 0}, "on_each_pair's_order": {"agree": 6, "disagree": 0}}, "HISS against HSE06": {"on_each_member's_sign": {"agree": 4, "disagree": 0}, "on_each_pair's_order": {"agree": 6, "disagree": 0}, "mean_difference": 0.165, "mean_absolute_difference_as_percent_of_the_mean_size": 10.9, "mean_absolute_difference_in_changes_between_members_as_percent_of_their_mean_size": 2.7}, "r²SCAN against HSE06": {"on_each_member's_sign": {"agree": 4, "disagree": 0}, "on_each_pair's_order": {"agree": 6, "disagree": 0}, "mean_difference": 0.0325, "mean_absolute_difference_as_percent_of_the_mean_size": 3.8, "mean_absolute_difference_in_changes_between_members_as_percent_of_their_mean_size": 18.7}, "r²SCAN+rVV10 against HSE06": {"on_each_member's_sign": {"agree": 4, "disagree": 0}, "on_each_pair's_order": {"agree": 6, "disagree": 0}, "mean_difference": 0.0275, "mean_absolute_difference_as_percent_of_the_mean_size": 3.8, "mean_absolute_difference_in_changes_between_members_as_percent_of_their_mean_size": 18.2}, "RPBE against HSE06": {"on_each_member's_sign": {"agree": 4, "disagree": 0}, "on_each_pair's_order": {"agree": 6, "disagree": 0}, "mean_difference": -0.07, "mean_absolute_difference_as_percent_of_the_mean_size": 8.3, "mean_absolute_difference_in_changes_between_members_as_percent_of_their_mean_size": 25.5}}}, {"quantity": "the reaction energy, in eV", "methods_and_checks": [{"for": ["HF"], "about": "Plane-wave PAW DFT, with waves that fade out about a cutoff of 510 eV and end at 561, the one k-point (¼, ¼, ¼) and 0.01 eV of Gaussian smearing. A learned potential proposed each route, and r²SCAN and HSE06 each relaxed its ends and its elastic band, unless a member's note says otherwise. The other hybrids are single points on HSE06's path, and the other functionals on r²SCAN's. Each member has its own lowest route, so the partner atoms can differ, as well as what the series changes. A route has a start and an end. Each is this route's own local minimum, with the reactants or the products side by side, and their lowest form can lie well under it. A site alone was relaxed once from the clean stack's structure, with no search for lower forms. Against 10 measured activation energies of H₂'s reaction with dangling bonds and of the H's loss, with zero-point terms, HSE06 was 0.35 eV off on average (16% of their size). That missed our marks, but beat predicting no change between like cases. The others' mean misses were: HISS 0.36 eV (17%), r²SCAN 0.39 eV (18%). At the Si and Ge of a channel, its barriers counted from H₂ in the gas were on average 0.33 eV too low (21%), and its energies to free an H atom 0.48 eV too high (18%). Some of the measured barriers count from H₂ dissolved in the oxide, which could move that first error by 0.1 eV (6%) either way. Those are all in Si, SiGe, SiC or SiO₂, and no other material's, passivant's or step's energy was checked. On SiO₂ on strained Si₀.₅Ge₀.₅(001): The disorder of so small a cell leaves a built-in field of about 0.5 V/nm in the film, in HSE06, which shifts its levels with depth."}, {"for": ["H₂", "H₂O", "NH₃"], "about": "Plane-wave PAW DFT, with waves that fade out about a cutoff of 510 eV and end at 561, the one k-point (¼, ¼, ¼) and 0.01 eV of Gaussian smearing. A learned potential proposed each route, and r²SCAN and HSE06 each relaxed its ends and its elastic band, unless a member's note says otherwise. The other hybrids are single points on HSE06's path, and the other functionals on r²SCAN's. Each member has its own lowest route, so the partner atoms can differ, as well as what the series changes. A route has a start and an end. Each is this route's own local minimum, with the reactants or the products side by side, and their lowest form can lie well under it. Against 10 measured activation energies of H₂'s reaction with dangling bonds and of the H's loss, with zero-point terms, HSE06 was 0.35 eV off on average (16% of their size). That missed our marks, but beat predicting no change between like cases. The others' mean misses were: HISS 0.36 eV (17%), r²SCAN 0.39 eV (18%). At the Si and Ge of a channel, its barriers counted from H₂ in the gas were on average 0.33 eV too low (21%), and its energies to free an H atom 0.48 eV too high (18%). Some of the measured barriers count from H₂ dissolved in the oxide, which could move that first error by 0.1 eV (6%) either way. Those are all in Si, SiGe, SiC or SiO₂, and no other material's, passivant's or step's energy was checked. On SiO₂ on strained Si₀.₅Ge₀.₅(001): The disorder of so small a cell leaves a built-in field of about 0.5 V/nm in the film, in HSE06, which shifts its levels with depth."}], "members": [{"member": "HF", "note": "In r²SCAN another route's start, with the reactants placed otherwise, lies 0.06 eV under this one's, so the barrier from there is that much higher.", "HSE06": -0.25, "HISS": -0.28, "r²SCAN": -0.34, "r²SCAN+rVV10": -0.34, "RPBE": -0.28}, {"member": "H₂", "HSE06": 0.36, "HISS": 0.38, "r²SCAN": 0.38, "r²SCAN+rVV10": 0.38, "RPBE": 0.38}, {"member": "H₂O", "HSE06": -0.13, "HISS": -0.1, "r²SCAN": -0.17, "r²SCAN+rVV10": -0.18, "RPBE": -0.21}, {"member": "NH₃", "note": "In HSE06 and r²SCAN an atom over 5 Å away moves by over 0.4 Å between the ends, so the energies may include a change in the stack itself.", "HSE06": -0.01, "HISS": -0.02, "r²SCAN": -0.04, "r²SCAN+rVV10": -0.05, "RPBE": -0.02}], "agreement": {"margin": 0.05, "all methods": {"on_each_member's_sign": {"agree": 3, "disagree": 0, "too_close_to_tell": 1}, "on_each_pair's_order": {"agree": 6, "disagree": 0}}, "HISS against HSE06": {"on_each_member's_sign": {"agree": 3, "disagree": 0, "too_close_to_tell": 1}, "on_each_pair's_order": {"agree": 6, "disagree": 0}, "mean_difference": 0.0025, "mean_absolute_difference_as_percent_of_the_mean_size": 12.0, "mean_absolute_difference_in_changes_between_members_as_percent_of_their_mean_size": 10.8}, "r²SCAN against HSE06": {"on_each_member's_sign": {"agree": 3, "disagree": 0, "too_close_to_tell": 1}, "on_each_pair's_order": {"agree": 6, "disagree": 0}, "mean_difference": -0.035, "mean_absolute_difference_as_percent_of_the_mean_size": 24.0, "mean_absolute_difference_in_changes_between_members_as_percent_of_their_mean_size": 17.4}, "r²SCAN+rVV10 against HSE06": {"on_each_member's_sign": {"agree": 3, "disagree": 0, "too_close_to_tell": 1}, "on_each_pair's_order": {"agree": 6, "disagree": 0}, "mean_difference": -0.04, "mean_absolute_difference_as_percent_of_the_mean_size": 26.7, "mean_absolute_difference_in_changes_between_members_as_percent_of_their_mean_size": 17.4}, "RPBE against HSE06": {"on_each_member's_sign": {"agree": 3, "disagree": 0, "too_close_to_tell": 1}, "on_each_pair's_order": {"agree": 6, "disagree": 0}, "mean_difference": -0.025, "mean_absolute_difference_as_percent_of_the_mean_size": 18.7, "mean_absolute_difference_in_changes_between_members_as_percent_of_their_mean_size": 16.4}}}, {"quantity": "the top's height over the separated reactants, with the site neutral, any molecule in the gas and any carrier at the band edge of Si₀.₅Ge₀.₅, in eV", "methods_and_checks": [{"for": ["HF"], "about": "Plane-wave PAW DFT, with waves that fade out about a cutoff of 510 eV and end at 561, the one k-point (¼, ¼, ¼) and 0.01 eV of Gaussian smearing. A learned potential proposed each route, and r²SCAN and HSE06 each relaxed its ends and its elastic band, unless a member's note says otherwise. The other hybrids are single points on HSE06's path, and the other functionals on r²SCAN's. Each member has its own lowest route, so the partner atoms can differ, as well as what the series changes. A route has a start and an end. Each is this route's own local minimum, with the reactants or the products side by side, and their lowest form can lie well under it. A site alone was relaxed once from the clean stack's structure, with no search for lower forms. Against 10 measured activation energies of H₂'s reaction with dangling bonds and of the H's loss, with zero-point terms, HSE06 was 0.35 eV off on average (16% of their size). That missed our marks, but beat predicting no change between like cases. The others' mean misses were: HISS 0.36 eV (17%), r²SCAN 0.39 eV (18%). At the Si and Ge of a channel, its barriers counted from H₂ in the gas were on average 0.33 eV too low (21%), and its energies to free an H atom 0.48 eV too high (18%). Some of the measured barriers count from H₂ dissolved in the oxide, which could move that first error by 0.1 eV (6%) either way. Those are all in Si, SiGe, SiC or SiO₂, and no other material's, passivant's or step's energy was checked. On SiO₂ on strained Si₀.₅Ge₀.₅(001): The disorder of so small a cell leaves a built-in field of about 0.5 V/nm in the film, in HSE06, which shifts its levels with depth."}, {"for": ["H₂", "H₂O", "NH₃"], "about": "Plane-wave PAW DFT, with waves that fade out about a cutoff of 510 eV and end at 561, the one k-point (¼, ¼, ¼) and 0.01 eV of Gaussian smearing. A learned potential proposed each route, and r²SCAN and HSE06 each relaxed its ends and its elastic band, unless a member's note says otherwise. The other hybrids are single points on HSE06's path, and the other functionals on r²SCAN's. Each member has its own lowest route, so the partner atoms can differ, as well as what the series changes. A route has a start and an end. Each is this route's own local minimum, with the reactants or the products side by side, and their lowest form can lie well under it. Against 10 measured activation energies of H₂'s reaction with dangling bonds and of the H's loss, with zero-point terms, HSE06 was 0.35 eV off on average (16% of their size). That missed our marks, but beat predicting no change between like cases. The others' mean misses were: HISS 0.36 eV (17%), r²SCAN 0.39 eV (18%). At the Si and Ge of a channel, its barriers counted from H₂ in the gas were on average 0.33 eV too low (21%), and its energies to free an H atom 0.48 eV too high (18%). Some of the measured barriers count from H₂ dissolved in the oxide, which could move that first error by 0.1 eV (6%) either way. Those are all in Si, SiGe, SiC or SiO₂, and no other material's, passivant's or step's energy was checked. On SiO₂ on strained Si₀.₅Ge₀.₅(001): The disorder of so small a cell leaves a built-in field of about 0.5 V/nm in the film, in HSE06, which shifts its levels with depth."}], "members": [{"member": "HF", "note": "In r²SCAN another route's start, with the reactants placed otherwise, lies 0.06 eV under this one's, so the barrier from there is that much higher.", "HSE06": 1.65, "HISS": 1.74, "r²SCAN": 1.37, "r²SCAN+rVV10": 1.21, "RPBE": 1.78}, {"member": "H₂", "HSE06": 2.7, "HISS": 2.83, "r²SCAN": 2.6, "r²SCAN+rVV10": 2.5, "RPBE": 2.82}, {"member": "H₂O", "HSE06": 1.73, "HISS": 1.82, "r²SCAN": 1.45, "r²SCAN+rVV10": 1.23, "RPBE": 2.06}, {"member": "NH₃", "note": "In HSE06 and r²SCAN an atom over 5 Å away moves by over 0.4 Å between the ends, so the energies may include a change in the stack itself.", "HSE06": 1.85, "HISS": 1.92, "r²SCAN": 1.75, "r²SCAN+rVV10": 1.48, "RPBE": 2.45}], "agreement": {"margin": 0.05, "all methods": {"on_each_member's_sign": {"agree": 4, "disagree": 0}, "on_each_pair's_order": {"agree": 5, "disagree": 0, "too_close_to_tell": 1}}, "HISS against HSE06": {"on_each_member's_sign": {"agree": 4, "disagree": 0}, "on_each_pair's_order": {"agree": 6, "disagree": 0}, "mean_difference": 0.095, "mean_absolute_difference_as_percent_of_the_mean_size": 4.8, "mean_absolute_difference_in_changes_between_members_as_percent_of_their_mean_size": 5.5}, "r²SCAN against HSE06": {"on_each_member's_sign": {"agree": 4, "disagree": 0}, "on_each_pair's_order": {"agree": 6, "disagree": 0}, "mean_difference": -0.19, "mean_absolute_difference_as_percent_of_the_mean_size": 9.6, "mean_absolute_difference_in_changes_between_members_as_percent_of_their_mean_size": 22.0}, "r²SCAN+rVV10 against HSE06": {"on_each_member's_sign": {"agree": 4, "disagree": 0}, "on_each_pair's_order": {"agree": 5, "disagree": 0, "too_close_to_tell": 1}, "mean_difference": -0.378, "mean_absolute_difference_as_percent_of_the_mean_size": 19.0, "mean_absolute_difference_in_changes_between_members_as_percent_of_their_mean_size": 29.7}, "RPBE against HSE06": {"on_each_member's_sign": {"agree": 4, "disagree": 0}, "on_each_pair's_order": {"agree": 6, "disagree": 0}, "mean_difference": 0.295, "mean_absolute_difference_as_percent_of_the_mean_size": 14.9, "mean_absolute_difference_in_changes_between_members_as_percent_of_their_mean_size": 50.2}}}]}